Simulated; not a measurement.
{"formula": "LaZrF7", "space_group": "P2_1", "property": "electric field gradients and quadrupole couplings", "method": {"name": "r²SCAN", "program": "dft", "known_error": "In our tests on 74 crystals, 83 quadrupole couplings of various elements lay typically 10% from the measured ones, and within 25% four times in five, though small ones can be far off."}, "notes": ["The gradients are for atoms at rest. Vzz is the tensor's principal value of largest size. A coupling is the size of eQVzz/h, for the isotope's tabulated quadrupole moment Q (Stone, IAEA, INDC(NDS)-0833, 2021). A site's number counts its element's sites in the structure's order.", "The remaining notes are on the crystal's structure and ground state.", "The gap of a halide in r²SCAN is typically 25 to 35% too narrow, by our tests."], "caution": "Some of these results are doubtful; see the notes after them.", "values": {"sites": {"La": {"Vzz_1e21_V_per_m2": -6.92, "asymmetry": 0.94, "Vzz_axis": "at 33° to its shortest bond (to F)", "isotope": "139La", "quadrupole_coupling_size_MHz": 34.5, "highest_NQR_line_MHz": 6.68}, "Zr": {"Vzz_1e21_V_per_m2": 1.46, "asymmetry": 0.78, "isotope": "91Zr", "quadrupole_coupling_size_MHz": 6.23, "highest_NQR_line_MHz": 1.71}, "F1": {"Vzz_1e21_V_per_m2": 4.36, "asymmetry": 0.36}, "F2": {"Vzz_1e21_V_per_m2": 3.59, "asymmetry": 0.72}, "F3": {"Vzz_1e21_V_per_m2": 4.64, "asymmetry": 0.21}, "F4": {"Vzz_1e21_V_per_m2": 4.68, "asymmetry": 0.07}, "F5": {"Vzz_1e21_V_per_m2": 4.16, "asymmetry": 0.11}, "F6": {"Vzz_1e21_V_per_m2": 4.71, "asymmetry": 0.12}, "F7": {"Vzz_1e21_V_per_m2": 4.72, "asymmetry": 0.2}}}, "structure": {"cell": {"a": 6.36, "b": 5.91, "c": 8.548, "beta": 102.51}, "sites": [["La", "2a", 0.1581, 0, 0.1877], ["Zr", "2a", 0.3103, 0.0101, 0.7234], ["F", "2a", 0.0711, 0.7832, 0.7127], ["F", "2a", 0.0617, 0.6778, 0.0288], ["F", "2a", 0.1028, 0.2722, 0.7074], ["F", "2a", 0.2636, 1.0009, 0.4834], ["F", "2a", 0.3536, 0.019, 0.9637], ["F", "2a", 0.4579, 0.7449, 0.2696], ["F", "2a", 0.4552, 0.2734, 0.2564]], "relaxed_in": "r²SCAN", "starting_structure": "a calculated one from the Materials Project"}, "ground_state": {"method": "r²SCAN", "program": "dft", "energy_above_hull_meV_per_atom": 33, "magnetic_order": "none"}, "notes_on_the_results": {"notes": ["Where the asymmetry is near 1, Vzz's sign and axis say little."]}, "run_times": {"this_property": ["r²SCAN single point with electric field gradients (18 atoms, 120 k-points): 12 s on 16 vCPUs (AMD EPYC)."]}}